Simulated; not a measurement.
{"formula": "Rb5CoO2Se", "space_group": "P4/mmm", "property": "refractive index and optical absorption", "method": {"name": "r²SCAN+rVV10 by independent particles, moved to HSE06's gap, without excitons, local fields, phonons or spin–orbit coupling", "program": "dft", "known_error": "We have no test on magnets, and in our tests on 54 other crystals with direct gaps over 1.2 eV, it missed the refractive index measured below the gap by 3% on average."}, "notes": ["The onsets share the error of HSE06's gap. In our tests on 44 magnetic insulators of 3d metals, HSE06 missed the measured gap, mostly an edge of absorption, by 0.7 eV on average, and was usually too wide.", "The remaining notes are on the crystal's structure and ground state.", "Without a U, the gap in r²SCAN+rVV10 of a compound with moments on an open d shell can be several times too narrow.", "r²SCAN+rVV10 can choose the wrong magnetic order, or give one to a crystal that really has none."], "caution": "Some of these results are doubtful; see the notes after them.", "structure": {"cell": {"a": 5.531, "c": 8.994}, "sites": [["Rb", "1a", 0, 0, 0], ["Rb", "4i", 0, 0.5, 0.2645], ["Co", "1b", 0, 0, 0.5], ["O", "2g", 0, 0, 0.3072], ["Se", "1c", 0.5, 0.5, 0]], "relaxed_in": "r²SCAN+rVV10", "starting_structure": "a calculated one from the Alexandria database"}, "values": {"refractive_index_at_long_wavelengths": 1.82, "electronic_permittivity": 3.31, "refractive_index_at_589_nm": 2.03, "refractive_index_at_589_nm_by_polarisation": {"across c": 2.13, "along c": 1.82}, "birefringence_at_long_wavelengths": 0.079, "birefringence_at_589_nm": 0.311, "abbe_number": null, "onset_of_direct_absorption_at_1_per_μm_eV": 2.17, "onset_above_band_gap_eV": 0.0, "onset_of_direct_absorption_at_10_per_μm_eV": 2.44, "direct_absorption_at_589_nm_per_μm": 0, "efficiency_of_an_ideal_solar_cell_0.5_μm_thick_by_direct_absorption_percent": 15.2}, "ground_state": {"method": "r²SCAN+rVV10", "program": "dft", "energy_above_hull_meV_per_atom": 0, "magnetic_order": "antiferromagnetic"}, "notes_on_the_results": {"notes": ["Every transition is moved up by 1.51 eV, which makes the least direct gap 2.17 eV, as in HSE06. That is also its band gap.", "The transition across r²SCAN+rVV10's least direct gap is weak: its Kane energy 2|p|²/m is 0.06 eV, as a mean over polarisations (0.09 across c and 0.00 along c). No transition at that point up to 3.0 eV higher has a mean Kane energy of 1 eV.", "Some polarisation reaches 1 per μm at 2.17 eV, but from 2.89 to 3.55 eV none does, and only at 3.79 eV do they all. By axis, it is first reached at 2.17 eV across c and 3.79 eV along c. In between, the strongest absorption falls back to 0.02 per μm, at 3.32 eV.", "Up to 9 eV, the mean ε₂, smoothed by 0.1 eV, has peaks of 1.4 at 2.4 eV, 1.9 at 3.9 eV, 1.9 at 4.7 eV and 4.6 at 6.4 eV.", "The mean index doesn't rise from 656 nm to 486, where it is 1.93 and 1.71, so it has no Abbe number.", "Sunlight (AM1.5G) offers 11.2 mA/cm² above the band gap of 2.17 eV, of which a film 500 nm thick on a mirror, with no reflection at its front, absorbs 8.9. With only the radiative loss of a perfect absorber with that gap, a film's efficiency would be 15.2%. That is as uncertain as the absorption near the edge.", "The shift exceeds the gap that it corrects, so the strength of the absorption near the edge is uncertain. Where that absorption is strong, the index is uncertain too, even at long wavelengths. In a magnet one shift for all transitions is crude, and those within an ion's own shell, which colour many such crystals, are missing.", "A weaker band lies below the main absorption, and the onset at 1 per μm may be either's."]}, "run_times": {"this_property": ["HSE06 single point with band energies (18 atoms, 16 k-points, bands at 2 k-points, spin-polarised): 41 s on 16 vCPUs (AMD EPYC).", "r²SCAN+rVV10 single point with independent-particle optics (18 atoms, 75 k-points, 196 bands, k·p interpolation between the k-points, spin-polarised): 69 s on 16 vCPUs (Intel Xeon).", "r²SCAN+rVV10 single point with independent-particle optics (18 atoms, 75 k-points, 1 k-point for the optics, 39 empty bands, spin-polarised): 51 s on 16 vCPUs (AMD EPYC).", "Together these used 43 vCPU-minutes."]}}